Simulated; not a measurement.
{"formula": "HgNbCl4", "space_group": "P4/mcc", "property": "relaxed structure and formation energy", "method": {"name": "r²SCAN+rVV10", "program": "dft", "known_error": "On crystals of molecules or chains in our tests, it missed measured formation enthalpies by 0.07 eV per atom and volumes by 3% on average. Its competing phases and elements may have used any of our builds. Put on one zero, their energies agreed within 0.13 meV per atom in nine of ten, but about one magnetic run in fifty ended in another state."}, "notes": ["The values with spin–orbit coupling rest on a further run, with no atom moved. All the others leave it out.", "The hull is built from a list of measured and predicted phases of these elements, in the same method. Most of those were relaxed by a learned potential and then loosely by DFT, which in a few left the potential's cell as it was.", "In our tests the cohesive energies of 22 transition metals missed by 0.4 eV per atom on average, and a compound carries its elements' errors in proportion.", "The states at the Fermi level are averaged over about 0.1 eV.", "The formation energy is relative to solid Hg, bcc Nb and Cl₂ molecules.", "Our list of phases has no other structure of this formula, so none was compared."], "values": {"formation_energy_eV_per_atom": -1.265, "energy_above_hull_meV_per_atom": 84, "cohesive_energy_eV_per_atom": 3.39, "band_gap_eV": 0.0, "states_at_fermi_level_per_eV_per_atom": 0.08, "unenhanced_sommerfeld_coefficient_mJ_per_K2_per_mol_of_atoms": 0.19, "density_g_per_cm3": 4.93, "volume_Å3_per_atom": 24.42, "magnetic_order": "none", "formation_energy_with_spin_orbit_eV_per_atom": -1.257, "band_gap_with_spin_orbit_eV": 0.0, "states_at_fermi_level_with_spin_orbit_per_eV_per_atom": 0.08, "dimensions_of_bonding": 1, "is_polar": false, "nearest_neighbours_Å": {"Nb–Cl": 2.55, "Hg–Hg": 2.86}, "neighbours": {"Hg": "2 Hg at 2.86 Å (180° apart)", "Nb": "8 Cl at 2.55 Å and 2 Nb at 2.86 Å [NbCl₈ square antiprism]", "Cl": "2 Nb at 2.55 Å (68° apart)"}, "lowest_mixture_of_other_formulas": [{"formula": "NbCl4", "space_group": "C2/m", "share_of_atoms": 0.833, "formation_energy_eV_per_atom": -1.619, "structure_is_from": "the Materials Project"}, {"formula": "Hg", "share_of_atoms": 0.167}], "energy_above_that_mixture_meV_per_atom": 84}, "structure": {"cell": {"a": 7.158, "c": 5.719}, "sites": [["Hg", "2a", 0, 0, 0.25], ["Nb", "2c", 0.5, 0.5, 0.25], ["Cl", "8m", 0.2274, 0.3885, 0]], "relaxed_in": "r²SCAN+rVV10", "before_relaxation": {"source": "a calculated one from the Alexandria database", "space_group": "C2/c", "cell": {"a": 11.037, "b": 11.145, "c": 5.819, "beta": 93.45}, "sites": [["Hg", "4e", 0, 0.0001, 0.25], ["Nb", "4e", 0, 0.5, 0.25], ["Cl", "8f", 0.0741, 0.3251, 0.5085], ["Cl", "8f", 0.1771, 0.4268, 0.0203]]}}, "notes_on_the_results": {"notes": ["DFT reaches this structure both by itself and after a learned potential has taken the relaxation's first steps. No distortion of lower symmetry was looked for, except any that an order of spins or orbitals brings, so the crystal may be unstable against one.", "The crystal's relaxation began in space group C2/c with 12 atoms in the primitive cell, and ended within 0.03 Å of the higher symmetry of space group P4/mcc.", "Through its 8 Cl, Nb shares faces with 2 Nb. That count leaves out Hg.", "The strongest bonds, judged by their lengths, form chains, and the shortest contact between those is Hg–Cl at 3.52 Å.", "No lower state came from starting with parallel or opposed spins.", "Its electrons could fill whole bands, but these overlap the next by at least 1.58 eV."]}, "run_times": {"relaxation_and_ground_state": ["The learned potential PET-MAD, first guess at the structure, which DFT may not use (12 atoms): 17 s on 4 vCPUs (AMD EPYC).", "r²SCAN+rVV10 single point, 3 runs (12 atoms): from 12 s (64 k-points, light settings) to 22 s (30 k-points, spin-polarised) on 4 vCPUs (Intel Xeon), summing to 55 s.", "r²SCAN+rVV10 single point, 7 runs (spin-polarised, light settings): from 12 s (12 atoms, 64 k-points) to 24 s (24 atoms, 32 k-points) on 16 vCPUs (Intel Xeon), summing to 2.0 min.", "r²SCAN+rVV10 relaxation, 7 runs (12 atoms): from 11 s (54 k-points, 4 steps) to 40 s (128 k-points, 10 steps) on 16 vCPUs (Intel Xeon), summing to 2.5 min.", "r²SCAN+rVV10 single point with band energies (12 atoms, 144 k-points, bands at 216 k-points): 12 s on 16 vCPUs (Intel Xeon).", "r²SCAN+rVV10 single point with density of states (12 atoms, 64 k-points, 512-point k-mesh for the density of states): 13 s on 16 vCPUs (Intel Xeon).", "r²SCAN+rVV10+SOC single point with density of states (12 atoms, 64 k-points, 512-point k-mesh for the density of states): 60 s on 16 vCPUs (Intel Xeon).", "Together these used 99 vCPU-minutes."]}}